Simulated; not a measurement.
{"formula": "NbIr", "space_group": "P4/mmm", "property": "relaxed structure and ground state", "method": {"name": "revPBE+D3", "program": "dft", "in_general": "The crystal is relaxed with density functional theory in a plane-wave PAW code, using revPBE+D3, with spin. That is revPBE, a GGA functional, with the D3(BJ) correction for dispersion forces. DFT starts from a learned potential's guess (PET-MAD or PET-OMat) where that lies near the starting structure, and from the starting structure too where the guess goes far. A few collinear magnetic orders are tried wherever a moment survives, and the relaxation keeps the starting symmetry unless such an order lowers it. All this is at 0 K, for perfectly ordered crystals, without zero-point energy, spin–orbit coupling or a Hubbard U."}, "structure": {"cell": {"a": 2.826, "c": 3.841}, "sites": [["Nb", "1a", 0, 0, 0], ["Ir", "1d", 0.5, 0.5, 0.5]], "relaxed_in": "revPBE+D3", "starting_structure": "a measured one from the Crystallography Open Database", "before_relaxation": {"space_group": "P4/mmm", "cell": {"a": 2.848, "c": 3.863}, "sites": [["Nb", "1a", 0, 0, 0], ["Ir", "1d", 0.5, 0.5, 0.5]]}}, "values": {"volume_Å3_per_atom": 15.34, "density_g_per_cm3": 15.43, "formation_energy_eV_per_atom": -0.546, "band_gap_eV": 0.0, "magnetic_order": "none"}, "measured": ["Measured at an unlisted temperature: a = 2.848 Å and c = 3.863 Å (Giessen and Grant, Acta Crystallographica, 1964; COD 2310164). The relaxed volume is 2.1% smaller."], "notes_on_the_results": {"notes": ["Relaxed NbIr: space group P4/mmm, 2 atoms in the primitive cell, 15.34 Å³ per atom, 15.43 g/cm³", "Neighbours: Nb has 8 Ir at 2.77 Å and 4 Nb at 2.83 Å [cuboctahedron]. Ir has 8 Nb at 2.77 Å and 4 Ir at 2.83 Å [cuboctahedron].", "Formation energy: −0.546 eV per atom, from bcc Nb (space group Im-3m) and fcc Ir (space group Fm-3m).", "Magnetism: no moments. No lower state came from starting with parallel or opposed spins.", "Band gap (revPBE+D3): none, so it is a metal. The density of states at the Fermi level, averaged over about 0.1 eV, is 0.78 per eV per atom."]}, "run_times": {"this_calculation": ["revPBE+D3 single point, 10 runs: from 3 s to 8 s (both of those: 2 atoms, 1,694 k-points, spin-polarised, light settings) on 4 vCPUs, summing to 43 s.", "revPBE+D3 relaxation, 2 runs (2 atoms): 8 s (2,592 k-points, 6 steps) and 8 s (6,936 k-points, 5 steps) on 4 vCPUs.", "revPBE+D3 single point with band energies (2 atoms, 1,372 k-points, bands at 591 k-points): 6 s on 4 vCPUs (Intel Xeon).", "s-dftd3, D3 dispersion energies at several volumes (2 atoms): 1 s on 4 vCPUs (Intel Xeon).", "Together these used 4.4 vCPU-minutes."]}}